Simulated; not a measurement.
{"formula": "Hf2PdZn16", "space_group": "R3m", "property": "Bader charges", "method": {"name": "r²SCAN, with Bader's analysis of the density", "program": "our DFT code", "known_error": "In our tests on over 100 crystals, our DFT code's and VASP's mean charges of an element differed by 0.01 e in the median, and by about 0.3 e at most, in perchlorates, where our DFT code's match a calculation with all the electrons."}, "notes": ["Sites are numbered by element in the order of the structure's list, and are given only where an element's atoms differ by 0.05 e or more.", "A Bader charge is not an oxidation state: in a salt it's usually smaller, and in an alloy it also counts how the atoms share the space.", "Our own script averages the atoms' charges, and gives any maximum of the density on a bond between two like atoms of a non-metal or metalloid to those atoms.", "Electrons between the atoms, as in an electride, count as an atom's unless the density has a maximum there.", "The values leave out spin–orbit coupling."], "structure": {"cell": {"a": 8.668, "c": 12.769}, "sites": [["Hf", "3a", 0, 0, 0], ["Hf", "3a", 0, 0, 0.3296], ["Pd", "3a", 0, 0, 0.5642], ["Zn", "3a", 0, 0, 0.7694], ["Zn", "9b", 0.1632, 0.8368, 0.1464], ["Zn", "9b", 0.1665, 0.8335, 0.4967], ["Zn", "9b", 0.1747, 0.8253, 0.8464], ["Zn", "18c", 0.0345, 0.3675, 0.3292]], "relaxed_in": "r²SCAN", "starting_structure": "a calculated one from the Alexandria database"}, "values": {"mean_charges_e": {"Hf": 1.5, "Pd": -0.78, "Zn": -0.14}, "charges_of_unlike_sites_e": {"Hf1": 1.47, "Hf2": 1.53, "Zn1": -0.06, "Zn2": -0.14, "Zn3": -0.06, "Zn4": -0.21, "Zn5": -0.15}, "mean_basin_volumes_Å3": {"Hf": 16.7, "Pd": 18.3, "Zn": 14.1}}, "ground_state": {"method": "r²SCAN", "program": "our DFT code", "energy_above_hull_meV_per_atom": 23, "magnetic_order": "none"}, "run_times": {"this_property": ["Our DFT code, r²SCAN single point with Bader charges (19 atoms, 400 k-points): 61 s on 16 vCPUs (Intel Xeon)."]}}